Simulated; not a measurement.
{"what": "the Al 2p XPS line, atom by atom", "series": ["the Al 2p line in this stack, by the atom's bonds and depth, with typical atoms of the commonest and the most unlike bondings"], "stack": "Al₂O₃/SiO₂ on Si(001)", "model": "The clean cell has 283 atoms and is 10.9 × 10.9 Å in the plane. It repeats 16 Å of Si, 5 Å of amorphous SiO₂, 10 Å of amorphous Al₂O₃ and 5 Å of amorphous SiO₂, with no vacuum. The cell is a periodic stack of 16 Å of Si(001), at its own r²SCAN lattice in the plane, and 10 Å of amorphous Al₂O₃, of about 3.2 g/cm³, with 5 Å of amorphous SiO₂ between them on each side. The channel's two faces have 24 Si–O and 4 Si–H bonds, and 2 Si–Si between their own atoms. The film has just enough oxygen to close every shell. The learned potentials NEP89 and PET-MAD melted the film and cooled it over about 160 ps, with restraints that kept the faces' chosen bonds, the layers and a small dipole, and kept it from crystallising. It was chosen from several such quenches for a clean gap and a weak field in the channel, in r²SCAN. r²SCAN made and undid 12 defects in it, to let it settle, and relaxed its atoms and its period. A real interface has many local structures, and this is only one model.", "method": "XPS binding energies by ΔSCF in VASP 6.6.1, with plane waves to 420 eV and PAW potentials, in the screened hybrid HSE06, the meta-GGA r²SCAN and the GGA PBEsol, each self-consistent. A binding energy is the total energy with one core electron taken from one atom, less the ground state's, with the atoms held. The valence electrons relax about the hole. The hole is spherical and has no spin, and the other core electrons are frozen, so there are no multiplets, spin–orbit splittings, satellites or widths. The structures were relaxed beforehand in our DFT code's HSE06. The runs have the one k-point (¼, ¼, ¼). The electron leaves the cell, and the hole's periodic images are removed by this study's own solution of Komsa and Pasquarello's model, with the layers' calculated optical permittivities. That leaves a lone hole at its nearest interface, with the thick layer on each side going on for ever, and with any layer of under 8.5 Å between them as it is. No layer has free carriers. The PAW files are Al_GW, H, O and Si_GW. VASP's warning from BRMIX comes once, as a charged cell's run starts from neutral atoms' densities, and is harmless there. Where mixing didn't settle, a run went on by direct minimisation, and any error from FEXCP is that first try's.", "known_errors": "Against measurements, this study's HSE06 values (r²SCAN's at metals) were off on average by 0.32 eV (28.4%) in 55 shifts of atoms at interfaces or defects (with the right sign in 50 of the 51 of 0.3 eV or more), 0.33 eV (12.1%) in 16 shifts between layers (with the right sign in 16 of the 16 of 0.3 eV or more) and 0.42 eV (42% of a typical shift of 1 eV) in 38 lines counted from another element's or from a metal's Fermi level. Our marks are 25% with nine right signs in ten for each of the first two groups, and 0.5 eV for the third. By those, the first misses. Without GeO₂'s values, whose miss led us to change Ge's PAW file, the first group was 0.29 eV (26.6%) off, and the first misses. 49 more measured values have no calculated one. A measured peak's assignment to a bonding is itself often inferred, and some were measured on another shell, as Ga's and Ge's 3d. As a test of the frozen core, HSE06's shifts between gas molecules were set against all-electron ΔSCF in PySCF: Al 2p was, on average over 2 shifts, 0.15 eV (12%) off. In r²SCAN, a cell of twice the area moved six shifts in three clean stacks by up to 0.04 eV (4% of a shift of 1 eV), and a 4 × 4 mesh of k-points by up to 0.01. A shift between two layers includes this model's interface dipole. Its error can only be judged from the band offsets, which have the functional's own error too. In our DFT code's HSE06 its barrier for holes from Si into amorphous SiO₂, as a mean over its interfaces, is 0.74 eV (17%) under the median of 4 laboratories' measurements.", "notes": ["A hole and its periodic images can pull an empty level under the filled ones, and the lowest state then has electrons in that level, which sudden photoemission need not put there. Where that happened or was likely, or the run didn't settle, the value is instead that of the state which direct minimisation reaches from the ground state's orbitals, with no empty bands, of which VASP warns. That is so in r²SCAN and PBEsol for Al190, Al131 and Al249, and in PBEsol for Al200, and in r²SCAN for Al176.", "No value is given where the far atoms' levels don't move as a lone hole would move them, so that its images can't be removed. That is so in PBEsol for Al176."], "conventions": "A shift is positive where the binding energy is higher, and counts from a layer's mean line in the clean stack: Al 2p from that of the amorphous Al₂O₃. A mean line is that of the layer's regular inner atoms, with their mean initial state and the mean screening of up to three of them. A shift's initial-state part is that of the core's Kohn–Sham level in the ground state, and its final-state part is the rest, which comes from how the hole is screened. Each binding energy is calculated as a difference from the same line in a gas, and put on an absolute scale by the measured Al 2p at 79.33 eV in Al(C₅H₇O₂)₃ (as given in Schaaf, Lawrence Berkeley Laboratory preprint LBL-4176, 1975, on an old scale that is probably about 0.2 eV low). A shift uses no measured value. The valence edge of Si is its bulk's, at the layer's middle in the clean stack, in each functional's own bands, and a crystal's includes spin–orbit coupling. Its distance from this cell's last filled level is our DFT code's, with r²SCAN's for PBEsol. A measurement from the Fermi level is higher by that level's height over the edge. An IAO charge is an atom's charge in our DFT code's intrinsic atomic orbitals, in HSE06, without the hole. Atoms keep their numbers in the clean stack. A depth counts from the plane that divides two layers, which an interface's own atoms can lie on either side of. Interface 1 is the upper (001) face of Si under SiO₂. Interface 2 is the first interface of SiO₂ with Al₂O₃. Interface 3 is the second interface of SiO₂ with Al₂O₃. Interface 4 is the lower (001) face of Si under SiO₂.", "mean_lines": [{"line": "Al 2p", "layer": "amorphous Al₂O₃", "inner_atoms": 18, "of_which_a_hole_counts_in_the_mean": 3, "shift_eV": "the zero", "Al 2p binding energy from the valence edge of Si, eV": {"HSE06": 75.28, "r²SCAN": 75.52, "PBEsol": 75.62}, "standard_deviation_of_their_initial_state_shifts_in_PBEsol_eV": 0.37, "slope_of_the_layer's_initial_state_shifts_along_z_in_PBEsol_eV_per_nm": -0.15, "part of the line that is screening by the other layers, in the continuum model, eV": -0.06}], "atoms_with_a_hole": [{"atom": "Al176", "place": "0.9 Å into the amorphous SiO₂ from interface 2", "bonds_angstrom": {"O139": 1.72, "O188": 1.869, "O169": 1.894, "O182": 1.938, "O197": 1.997}, "iao_charge": 1.38, "Al 2p shift, eV": {"HSE06": 1.02, "r²SCAN": 0.99}}, {"atom": "Al131", "place": "4.3 Å into the amorphous Al₂O₃ from interface 2", "bonds_angstrom": {"O181": 1.74, "O274": 1.763, "O123": 1.79, "O283": 1.792}, "iao_charge": 1.37, "Al 2p shift, eV": {"HSE06": -0.09, "r²SCAN": -0.08, "PBEsol": -0.07}, "parts_of_PBEsol's_shift_eV": {"initial_state": -0.08, "final_state": 0.01}}, {"atom": "Al200", "place": "4.5 Å into the amorphous Al₂O₃ from interface 3", "bonds_angstrom": {"O266": 1.741, "O264": 1.76, "O231": 1.772, "O129": 1.799}, "iao_charge": 1.34, "Al 2p shift, eV": {"HSE06": -0.41, "r²SCAN": -0.43, "PBEsol": -0.41}, "parts_of_PBEsol's_shift_eV": {"initial_state": -0.42, "final_state": 0.01}}, {"atom": "Al190", "place": "3.2 Å into the amorphous Al₂O₃ from interface 3", "bonds_angstrom": {"O212": 1.773, "O123": 1.805, "O264": 1.858, "O227": 1.949, "O228": 2.049}, "iao_charge": 1.35, "Al 2p shift, eV": {"HSE06": 0.44, "r²SCAN": 0.43, "PBEsol": 0.41}, "parts_of_PBEsol's_shift_eV": {"initial_state": 0.44, "final_state": -0.03}}, {"atom": "Al171", "place": "0.9 Å into the amorphous Al₂O₃ from interface 3", "bonds_angstrom": {"O267": 1.87, "O270": 1.889, "O228": 1.903, "O119": 1.922, "O198": 1.939, "O227": 2.015}, "iao_charge": 1.29, "Al 2p shift, eV": {"HSE06": 0.29, "r²SCAN": 0.28, "PBEsol": 0.22}, "parts_of_PBEsol's_shift_eV": {"initial_state": 0.3, "final_state": -0.08}}, {"atom": "Al249", "place": "0.7 Å into the amorphous Al₂O₃ from interface 3", "bonds_angstrom": {"O276": 1.754, "O220": 1.78, "O149": 1.858, "O241": 1.874}, "iao_charge": 1.39, "Al 2p shift, eV": {"HSE06": 0.82, "r²SCAN": 0.8, "PBEsol": 0.78}, "parts_of_PBEsol's_shift_eV": {"initial_state": 0.72, "final_state": 0.06}}, {"atom": "Al153", "place": "0.2 Å into the amorphous SiO₂ from interface 3", "bonds_angstrom": {"O150": 1.73, "O170": 1.792, "O119": 1.873, "O198": 1.967, "O251": 2.132}, "iao_charge": 1.34, "Al 2p shift, eV": {"HSE06": 0.12, "r²SCAN": 0.09, "PBEsol": 0.06}, "parts_of_PBEsol's_shift_eV": {"initial_state": 0.11, "final_state": -0.05}}, {"atom": "Al257", "place": "1.0 Å into the amorphous SiO₂ from interface 3", "bonds_angstrom": {"O204": 1.688, "O254": 1.71, "O156": 1.75, "O251": 1.81}, "iao_charge": 1.38, "Al 2p shift, eV": {"HSE06": -0.79, "r²SCAN": -0.8, "PBEsol": -0.74}, "parts_of_PBEsol's_shift_eV": {"initial_state": -0.75, "final_state": 0.01}}], "agreement_of_the_functionals_on_those_shifts": {"margin": 0.1, "all methods": {"on_each_atom's_sign": {"agree": 6, "disagree": 0, "too_close_to_tell": 2}, "on_each_pair's_order": {"agree": 28, "disagree": 0}}, "r²SCAN against HSE06": {"on_each_atom's_sign": {"agree": 6, "disagree": 0, "too_close_to_tell": 2}, "on_each_pair's_order": {"agree": 28, "disagree": 0}, "mean_difference": -0.015, "mean_absolute_difference_as_percent_of_the_mean_size": 3.5, "mean_absolute_difference_in_changes_between_atoms_as_percent_of_their_mean_size": 2.0}, "PBEsol against HSE06": {"on_each_atom's_sign": {"agree": 5, "disagree": 0, "too_close_to_tell": 2}, "on_each_pair's_order": {"agree": 21, "disagree": 0}, "mean_difference": -0.0186, "mean_absolute_difference_as_percent_of_the_mean_size": 9.1, "mean_absolute_difference_in_changes_between_atoms_as_percent_of_their_mean_size": 8.1}}, "PBEsol's initial-state shifts of all the Al atoms, with no hole": [{"layer": "amorphous Al₂O₃", "bonded_to": "four O", "atoms": 21, "mean_eV": -0.18, "range_eV": [-1.28, 0.72]}, {"layer": "amorphous Al₂O₃", "bonded_to": "five O", "atoms": 20, "mean_eV": 0.29, "range_eV": [-0.4, 1.0]}, {"layer": "amorphous Al₂O₃", "bonded_to": "six O", "atoms": 1, "mean_eV": 0.3}], "median minutes for one hole on 32 CPUs, with each functional starting from the last one's orbitals": {"PBEsol": 2.7, "r²SCAN": 4.7, "HSE06": 34.5}, "run_times": ["single points of the ground state in VASP, in PBEsol, then r²SCAN, then HSE06 (283 atoms): 3,208 s on 32 vCPUs (Intel Xeon).", "single points with a core hole in VASP, in PBEsol, then r²SCAN, then HSE06, 8 runs (283 atoms): 1,606 to 4,845 s each on 32 vCPUs (AMD EPYC, Intel Xeon).", "single points with a core hole and no empty bands in VASP, from PBEsol's ground state, in PBEsol, then r²SCAN, 4 runs (283 atoms): 469 to 965 s each on 32 vCPUs (AMD EPYC).", "single points with a core hole and no empty bands in VASP, from PBEsol's ground state, in PBEsol (283 atoms): 525 s on 32 vCPUs (AMD EPYC)."]}